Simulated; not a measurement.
{"step": "Mo(PF3)5* → Mo(PF3)4* + PF3*", "face": "tetragonal MoSi₂(112)", "about": "Part of a network of reactions for the thermal atomic layer deposition of MoSi2 on itself. The slab was cut from the crystal at rev-vdW-DF2's lattice (a = 3.215, c = 7.867 Å), and is 8.3 Å thick, with its lowest 57% of atoms held and Si outermost. In rev-vdW-DF2 it had the lowest surface energy of 19 endings of 9 low-index faces that aren't polar, each in its smallest cell, at chemical potentials midway between those of the film's equilibria with its two neighbouring solids. In rev-vdW-DF2's tests of this slab with Cl, CO and an adatom, a finer k-mesh than the energies' moved an energy of adsorption by up to 0.02 eV (1.8%), a wider cell (where the site was the same) by 0.03 eV (2.3%), and more held layers by 0.09 eV (7.4%), where the percentages are of those energies' mean size. Its outer atoms shift off their symmetric places, in patterns that lie within 0.02 eV a cell of one another. The film is taken to be this form of the crystal, though it may grow in another, or be amorphous.", "method": "Plane-wave PAW DFT in our DFT code. rev-vdW-DF2 made the structures and vibrations, from starts that learned potentials proposed, and r²SCAN+rVV10, optB88-vdW and RPBE are single points on those structures. optB88-vdW is close kin to rev-vdW-DF2, so their agreement shows little, and RPBE has no dispersion, so it binds large fragments too weakly. A star marks what is adsorbed. Each fragment is alone in its cell on a clean face, where a film that grows is crowded and rough. Energies are electronic, with no zero-point energy unless they say so. The slab is Mo32Si80, with its lowest 64 atoms held, in a cell of 1.65 nm² by 27.5 Å, with a dipole correction. Its k-mesh is 2×2 shifted for structures and 2×2 shifted for energies, which are extrapolated from a Gaussian smearing of 0.2 eV. Each energy had a search for lower electronic states. rev-vdW-DF2's also tested for a magnet, and the other methods have spin only where it found one. Wavenumbers are with the slab held still, so by the reduced mass the stretch of a bond to one of its atoms is too low, by up to about half where that atom is much the lighter. Reactants and products are each at their lowest found, and apart, from runs that aren't among those timed here. Atoms count as bonded within 1.22 times the sum of their covalent radii plus 0.1 Å, and hollows of different stacking aren't told apart.", "search": "The learned potential PET-MAD began 18 scans and 40 guesses with the bonds half made, and refined the lowest, which it also tried at 24 other places. Another learned potential climbed from 32 copies of the lowest tops. DFT tried 4 of the lowest paths, and a lower one may exist. Moves between sites and conformers are taken to be faster than the step. One calculator jumped between all these structures, which is the likely cause of any warning on its trajectory's energy.", "known_errors": ["Against 15 barriers of small molecules on Ru, Rh, Ir and NiAl, derived from measurements (three are those of functionals that match molecular beams, one of them RPBE), the mean absolute error was 0.41 eV (46% of the mean size) in rev-vdW-DF2, 0.50 (55%) in r²SCAN+rVV10, 0.35 (39%) in optB88-vdW and 0.16 (18%) in RPBE. On average rev-vdW-DF2 put the 7 from the gas 0.56 eV (77%) too low, the 5 splittings on the surface 0.29 eV (31%) too low and the 3 recombinations 0.28 eV (22%) too high. In rev-vdW-DF2, 29 differences between them of over 0.2 eV (0.87 on average) were 58% off, and 86% had the right sign. So rev-vdW-DF2 missed our pass mark (0.2 eV and 25%, with differences under 50% off and 85% right in sign). RPBE met it. Trends between faces are barely tested. No measured case had a halogen, a precursor or a large ligand, or was on Mo or a silicide.", "In all 26 whole reactions that were checked against tabulated enthalpies (of metal halides, carbonyls and RuO₄), all four methods put the way from the gaseous precursor to the film too far uphill, by a mean 1.6 to 1.9 eV a molecule (47% to 57% of the mean size). Their spread doesn't show this error, and how it's shared among the steps is unknown.", "A random 162 steps were searched again on PET-MAD alone, about three times as hard and from another seed. In rev-vdW-DF2 its top was over 0.1 eV lower (about 14% of a typical barrier) in 24, and that much higher in 11. Only 10 of the lower ones were converged saddles that lead to the products, and those were at most 0.5 eV lower.", "As a test of the program alone, VASP made r²SCAN+rVV10 single points on the same structures for 1099 steps of smaller fragments without spin. Its barriers differed from our DFT code's by a mean 0.004 eV (0.6% of their mean size), and by at most 0.03."], "outcome": "The top is a saddle that was converged on DFT's forces, with a negative curvature along its mode. DFT relaxations from its two sides gave the structures before and after it. Those could stop at 0.05 eV/Å, so either may be a shelf and no true minimum.", "top_above_the_reactants_eV": {"rev-vdW-DF2": 1.31, "r²SCAN+rVV10": 1.44, "optB88-vdW": 1.29, "RPBE": 1.07, "range": "0.37 eV, 29% of their mean size (0.15 eV without RPBE)"}, "reaction_energy_eV": {"rev-vdW-DF2": -0.02, "r²SCAN+rVV10": -0.2, "optB88-vdW": 0.2, "RPBE": 0.41, "range": "0.61 eV, 294% of their mean size (0.40 eV without RPBE)", "signs": "differ"}, "rates": {"about": "By transition-state theory, at kT/h over the highest in free energy of the top and the two sides, with no tunnelling, diffusion or count of equivalent paths. Where two fragments meet, a constant is per site, and is to be multiplied by both coverages. The adsorbate's atoms vibrate harmonically on a rigid slab, with imaginary modes and those under 50 cm⁻¹ raised to that, which understates the entropy of what is loosely bound.", "°C": [200, 300, 400], "forward": {"rev-vdW-DF2_zero_point_change_to_the_top_eV": -0.05, "rev-vdW-DF2_prefactor_over_the_top_at_300_°C_per_s": "8.0e+13", "log10_rate_constant_per_s": {"rev-vdW-DF2": [0.4, 2.8, 4.5], "r²SCAN+rVV10": [-1.0, 1.7, 3.5], "optB88-vdW": [0.6, 3.0, 4.7], "RPBE": [3.0, 4.9, 6.3], "range": [4.0, 3.2, 2.8], "range_without_RPBE": [1.6, 1.3, 1.2]}}, "backward": {"rev-vdW-DF2_zero_point_change_to_the_top_eV": -0.05, "rev-vdW-DF2_prefactor_over_the_top_at_300_°C_per_s": "6.1e+14", "log10_rate_constant_per_s": {"rev-vdW-DF2": [1.1, 3.5, 5.3], "r²SCAN+rVV10": [-2.1, 0.9, 3.0], "optB88-vdW": [3.6, 5.7, 7.1], "RPBE": [8.3, 9.5, 10.3], "range": [10.4, 8.6, 7.3], "range_without_RPBE": [5.7, 4.8, 4.1]}}}, "in_rev-vdW-DF2": {"apart": {"Mo(PF3)5*": "Mo to 1 Si", "Mo(PF3)4*": "Mo to 1 Mo and 3 Si", "PF3*": "P to 1 Mo and 1 Si"}, "along_the_path": {"before": {"eV_against_the_top_on_the_structures_mesh": -1.28, "parting_Mo1–P11_Å": 2.35, "bonded": "Mo to 1 Si"}, "top": {"eV_against_the_top_on_the_structures_mesh": 0.0, "parting_Mo1–P11_Å": 3.96, "bonded": "Mo to 1 Si"}, "after": {"eV_against_the_top_on_the_structures_mesh": -1.19, "parting_Mo1–P11_Å": 6.35, "bonded": "Mo to 1 Mo and 3 Si"}}, "at_the_top": {"bonds_to_the_slab_Å": {"Mo1–Si(s)": [2.57]}, "own_bonds_Å": {"Mo1–P3": 2.33, "F2–P3": 1.58, "P3–F4": 1.6, "P3–F5": 1.59, "Mo1–P7": 2.34, "F6–P7": 1.58, "P7–F8": 1.6, "P7–F9": 1.6, "F10–P11": 1.58, "P11–F12": 1.59, "P11–F13": 1.59, "Mo1–P15": 2.24, "F14–P15": 1.59, "P15–F16": 1.58, "P15–F17": 1.6, "Mo1–P19": 2.35, "F18–P19": 1.58, "P19–F20": 1.6, "P19–F21": 1.6}, "bader_charge_e": -0.4, "bader_charges_e": {"Mo1": 0.56, "F2": -0.79, "P3": 2.2, "F4": -0.8, "F5": -0.79, "F6": -0.79, "P7": 2.16, "F8": -0.82, "F9": -0.81, "F10": -0.78, "P11": 2.35, "F12": -0.8, "F13": -0.81, "F14": -0.81, "P15": 2.17, "F16": -0.79, "F17": -0.81, "F18": -0.79, "P19": 2.16, "F20": -0.81, "F21": -0.81}, "work_function_eV": {"clean": 4.59, "with_it": 5.52}, "largest_move_of_a_slab_atom_Å": 0.42, "wavenumbers_cm-1": "26i 15 17 20 26 31 35 43 44 50 55 57 60 62 63 72 79 83 88 105 114 162 185 191 196 200 206 216 220 222 296 304 316 319 331 332 348 355 356 367 381 381 393 448 467 479 486 507 737 746 755 762 769 774 781 785 791 797 798 814 819 832 869", "structure_Å": "Mo1 0.00 0.00 2.76; F2 0.21 0.31 6.16; P3 -0.75 -0.08 4.97; F4 -1.97 0.86 5.39; F5 -1.32 -1.41 5.61; F6 0.94 -2.79 4.40; P7 0.36 -2.30 3.01; F8 1.40 -3.13 2.12; F9 -0.83 -3.36 2.92; F10 -4.16 -0.96 4.67; P11 -3.90 -0.59 3.16; F12 -4.95 0.61 3.04; F13 -4.80 -1.74 2.52; F14 2.93 1.61 2.92; P15 2.16 0.27 3.29; F16 2.69 0.18 4.78; F17 3.26 -0.72 2.68; F18 0.07 2.89 4.49; P19 -0.26 2.31 3.05; F20 0.58 3.42 2.26; F21 -1.69 3.02 2.90; Si(s) 0.69 0.28 0.30"}}, "notes": ["Whatever has over nine atoms other than H is in a wider cell than the rest. Each energy is taken against its own cell's clean slab."], "doubts": ["Some of these results are doubtful; see the notes after them."], "notes_on_the_results": {"doubts": ["Mo(PF3)4* moves distant atoms of the slab by up to 0.44 Å, so its energy may include a change of the face itself."]}, "run_times": ["a search for a fragment's poses with the learned potential PET-MAD (133 atoms): 1,992 s on 16 vCPUs (AMD EPYC).", "a search for a step's saddles with the learned potential PET-MAD (133 atoms): 3,600 s on 16 vCPUs (AMD EPYC).", "rev-vdW-DF2 search for a saddle and its ends in our DFT code, with the learned potential PET-MAD choosing the steps, 2 runs (133 atoms): 1,571 to 3,195 s each on 16 vCPUs (AMD EPYC).", "rev-vdW-DF2 relaxation of a slab in our DFT code (112 atoms): 64 s on 16 vCPUs (AMD EPYC).", "rev-vdW-DF2 single point on a slab in our DFT code, with a search for lower electronic states, 3 runs (112 to 133 atoms): 41 to 309 s each on 16 vCPUs (AMD EPYC).", "r²SCAN+rVV10 single point on a slab in our DFT code, with a search for lower electronic states, 2 runs (112 to 133 atoms): 120 to 171 s each on 16 vCPUs (AMD EPYC).", "optB88-vdW single point on a slab in our DFT code, with a search for lower electronic states, 2 runs (112 to 133 atoms): 40 to 69 s each on 16 vCPUs (AMD EPYC).", "RPBE single point on a slab in our DFT code, with a search for lower electronic states, 2 runs (112 to 133 atoms): 36 to 51 s each on 16 vCPUs (AMD EPYC).", "searches for saddles and their ends with a learned potential, and not DFT (133 atoms): 14 s on one shared H100.", "rev-vdW-DF2 force constants of an adsorbate by finite differences in our DFT code, 4 runs (133 atoms): 849 to 1,081 s each on 16 vCPUs (AMD EPYC)."]}